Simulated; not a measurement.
{"formula": "Ba2InSbSe5", "space_group": "Cmc2_1", "property": "point defect", "of": {"defect": "K on Ba's site", "site": ["Ba", "4a", 0, 0.1297, 0.3788]}, "method": {"name": "r²SCAN+rVV10 supercell at one k-point, searched from several starting structures in PBEsol, corrected for its size, and set against HSE06's band edges", "program": "VASP 6.6.1, with our DFT code for the band edges and the permittivity, and pydefect 0.10.1 for the correction", "known_error": "Twenty-four acceptors' levels were 0.26 eV from measured ones on average, and mostly too deep; formation energies were 0.5 eV off for Schottky and Frenkel pairs, nearly all in halides, and a like calculation of neutral oxygen vacancies was 0.8 eV off."}, "notes": ["Only the nearest neighbours are listed, so longer bonds may be left out.", "The remaining notes are on the crystal's structure and ground state.", "Without spin–orbit coupling, a narrow gap in r²SCAN+rVV10 of a compound of Sb, Te, Hg or Tl can be too wide as well as too narrow."], "caution": "Some of these results are doubtful; see the notes after them.", "values": {"host_band_gap_eV": 1.48, "stable_charges": [0, -1], "transition_levels": [{"charges": "0/-1", "above_valence_band_eV": 0.01, "below_conduction_band_eV": 1.47, "kind": "shallow acceptor"}], "formation_energy_with_fermi_level_at_valence_band_top_eV": {"+1": 1.18, "0": 0.59, "-1": 0.59}, "formation_energy_with_fermi_level_in_mid_gap_eV": -0.15, "growth_for_these_energies": {"favours_the_defect": "most", "chemical_potentials_from_elements_at_0_K_eV": {"K": -2.47, "Ba": -4.83}, "in_equilibrium_with": ["solid BaSe₃ from the Materials Project", "solid BaIn₂Se₄ from the Materials Project", "solid Ba₄Sb₄Se₁₁ from the Materials Project", "solid KInSe₂ (structure by analogy)"]}}, "structure": {"cell": {"a": 4.304, "b": 19.022, "c": 13.157}, "sites": [["Ba", "4a", 0, 0.1134, 0], ["Ba", "4a", 0, 0.1297, 0.3788], ["In", "4a", 0, 0.4393, 0.2418], ["Sb", "4a", 0, 0.218, 0.6658], ["Se", "4a", 0, 0.0439, 0.6306], ["Se", "4a", 0, 0.2836, 0.0252], ["Se", "4a", 0, 0.3104, 0.3213], ["Se", "4a", 0, 0.3545, 0.687], ["Se", "4a", 0, 0.4963, 0.9121]], "relaxed_in": "r²SCAN+rVV10", "starting_structure": "a measured one from the Crystallography Open Database"}, "ground_state": {"method": "r²SCAN+rVV10", "program": "our DFT code", "energy_above_hull_meV_per_atom": 0, "magnetic_order": "none"}, "notes_on_the_results": {"notes": ["By its imaginary polar vibration the perfect crystal would distort at 0 K, and these numbers are for the undistorted form.", "Charges from +1 to −1 were calculated, in a supercell of 54 atoms whose images lie 11.5 Å apart. There, at one mean-value k-point, away from Γ, VASP relaxed eleven defect structures with PBEsol, and then, with r²SCAN+rVV10, the best at each charge that the defect held. A relaxation stops, often at its first step in the second functional, once it is predicted to gain under 4 meV more in the first or 8 meV in the second, and that gain is counted. One that runs out of steps may have up to 50 meV left. The size correction (after Kumagai and Oba) uses a static permittivity taken as 15 to over 200 by axis. In our DFT code's perturbation theory with r²SCAN a polar vibration is imaginary, at 38i cm⁻¹, so the crystal has no static permittivity of its own, and that vibration is taken as real and very soft. Of two sites it is on the one that is lowest at a charge of −1, by 0.01 eV in PBEsol. Its other charges were started only there, and on another site its levels may differ.", "Aligned by the mean electrostatic potential, HSE06's valence-band top lies 0.19 eV below r²SCAN+rVV10's, and its conduction-band bottom 0.18 eV above r²SCAN+rVV10's, whose gap is 1.10 eV with the supercell's settings. These values leave out spin–orbit coupling, which narrows the ground state's gap by 0.03 eV. Unless it is said below, a deep level stays put while those edges move, so its depth changes by that edge's shift.", "The level (0/−1) is shallow: no deeper state of its hole was found by a search that began in PBEsol, and a hydrogen-like model with a calculated band mass of 0.6 free-electron masses binds it by under 0.01 eV. No positive state was found to be stable in the gap (though the crossing (+1/−1) lies only 0.29 eV inside the valence band).", "At a charge of −1, it has 8 Se at 3.25 to 3.74 Å, where Ba had 8 Se at 3.25 to 3.69 Å.", "At a charge of +1 it or the atoms near it can rearrange, but the best such structure that was found misses being stable by 0.59 eV where it comes nearest: it has 8 Se at 3.11 to 3.70 Å, where Ba had 8 Se at 3.25 to 3.69 Å, and lies 0.3 Å off the site, and one Se atom has moved 1.3 Å off its site, and two Se have formed a bond of 2.43 Å.", "With the Fermi level less than 0.89 eV below the conduction-band bottom its energy is below zero, so it would form until it had pushed the Fermi level back."]}, "run_times": {"this_property": ["Our DFT code, r²SCAN single point, 2 runs (18 atoms): 50 s (20 k-points) and 2.4 min (80 k-points) on 4 vCPUs (Intel Xeon).", "Our DFT code, r²SCAN single point with band energies, 2 runs (18 atoms, 20 k-points): 12 s (bands at 21 k-points) and 18 s (bands at 49 k-points) on 16 vCPUs (AMD EPYC).", "Our DFT code, r²SCAN single point with band energies (18 atoms, 20 k-points, bands at 17 k-points): 2.0 min on 4 vCPUs (Intel Xeon).", "Our DFT code, HSE06 single point with band energies (18 atoms, 40 k-points, bands at 2 k-points): 6.8 min on 32 vCPUs (AMD EPYC).", "Our DFT code, r²SCAN single point with band energies (18 atoms, 60 k-points, bands at 4 k-points): 43 s on 4 vCPUs (AMD EPYC).", "Our DFT code, r²SCAN DFPT Γ-point phonons, permittivity and Born charges with their ground state (18 atoms, 40 k-points, further k-points of its own for the field's response): 3.2 min on 16 vCPUs (AMD EPYC).", "Our DFT code, r²SCAN DFPT Γ-point phonons with their ground state (18 atoms, 120 k-points): 3.2 min on 16 vCPUs (AMD EPYC).", "pydefect, finite-size charge corrections, 13 runs: 2 to 4 s each on 4 vCPUs (Intel Xeon), summing to 42 s.", "Its runs, timed or not, include those on the perfect crystal, and any on an element, but not those behind its hull of competing phases."]}}